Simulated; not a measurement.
{"formula": "Y6RuIr5", "space_group": "Immm", "property": "optical response and colour of a metal", "method": {"name": "r²SCAN", "program": "dft", "known_error": "In our tests on 21 metals, its reflectance near 633 nm missed the measured one by 4 percentage points in the median, but by 19 to 28 in copper, TiN and AuAl₂, and in an earlier test by 38 in VN."}, "notes": ["The spectrum is that of independent particles, without local fields or spin–orbit coupling. The free electrons' damping isn't calculated, but taken as 0.1 eV. The transitions between bands are smeared by 0.1 eV, and their lifetimes, which would smooth peaks and dips, are left out.", "A reflectance is a flat surface's at normal incidence, and the colour is that of its mirror reflection in daylight. They and ε are means over polarisations. The film is free-standing and has that mean ε, and the sunlight is AM1.5G. The sphere is far smaller than the wavelength, and a value for a range is a mean over photon energy. The dip is the lowest clear local minimum from 390 to 750 nm, and its place is only rough.", "The lowest plasmon is taken as the first energy at which ε₁ rises through zero with an ε₂ under 2, or under 5 if that zero is sharp. The strongest peak of energy loss can lie far higher. Over 8 eV ε₁ often grazes zero, so the plasmon can be many eV wide, and another zero could have counted. Its energy hasn't been tested against measurement."], "values": {"unscreened_plasma_energy_of_free_electrons_eV": 4.65, "least_unscreened_plasma_energy_over_polarisations_eV": 4.38, "polarisation_of_plasmon_and_onset": "none, as they are those of the mean ε", "lowest_plasmon_eV": 11.24, "interband_onset_eV": null, "reflectance_percent": {"450 nm": 31, "550 nm": 50, "633 nm": 66, "650 nm": 67}, "permittivity_at_633_nm": {"ε1": -8.9, "ε2": 9.8}, "dip_in_reflectance": {"wavelength_nm": 440, "reflectance_percent": 31}, "interband_ε2": {"0.5 eV": 122, "0.75 eV": 69, "1 eV": 41, "1.25 eV": 25, "1.5 eV": 17, "2 eV": 8.9, "3 eV": 7.8, "5 eV": 13}, "plasmonic_quality_−ε1/ε2_at_633_nm": 0.9, "colour_CIELAB": {"L*": 77, "a*": 7, "b*": 23, "C*": 24}, "sunlight_absorbed_by_an_opaque_piece_percent": 36, "daylight_through_a_10_nm_film_percent": 47, "width_of_hyperbolic_range_eV": 0.0, "absorption_of_a_small_sphere_in_water_um2_per_um3": {"400 to 700 nm": 25, "700 to 1350 nm": 4.4}, "mean_interband_ε2_from_800_to_2500_nm": 49}, "structure": {"cell": {"a": 4.817, "b": 6.841, "c": 14.45}, "sites": [["Y", "4g", 0, 0.2497, 0], ["Y", "8l", 0, 0.2502, 0.3337], ["Ru", "2b", 0, 0.5, 0.5], ["Ir", "2c", 0.5, 0.5, 0], ["Ir", "4i", 0, 0, 0.1656], ["Ir", "4j", 0.5, 0, 0.3326]], "relaxed_in": "r²SCAN", "starting_structure": "a guess, made by putting other elements into another crystal's structure, and relaxing or resizing it with learned potentials"}, "ground_state": {"method": "r²SCAN", "program": "dft", "energy_above_hull_meV_per_atom": 10, "magnetic_order": "none"}, "notes_on_the_results": {"notes": ["The free electrons' plasma energy is 4.65 eV (4.8 along a, 4.4 along b and 4.8 along c). The mean ε₁ first rises through zero at 2.50 eV, but with an ε₂ of 6.5 that is too damped to count as a plasmon. The lowest zero that is sharp, or has little loss, is the plasmon at 11.24 eV.", "Up to 8 eV, the mean ε₂ of the transitions between bands has a local peak of 15 at 4.7 eV. It is already over 1 at 0.3 eV, the lowest energy that is looked at, so no onset is given. A clear window, in which it stays under 1 just above the plasmon, is looked for only where the plasmon lies under 5 eV.", "At 633 nm, depending on the polarisation, it reflects 66% along a, 67% along b and 64% along c, a contrast of 4 points by the unrounded values.", "Between 0.5 and 5 eV, a small sphere of it in water absorbs with its most prominent peak at 2.34 eV, where its cross-section for each volume is 36 μm² per μm³ and ε is −2.4 + 6.3i for the polarisation that absorbs most. The sphere's plasmon needs ε₁ near −3.5 and a small ε₂."]}, "run_times": {"this_property": ["r²SCAN single point with independent-particle optics (12 atoms, 243 k-points, 214 bands, k·p interpolation between the k-points): 3.8 min on 4 vCPUs (AMD EPYC)."]}}